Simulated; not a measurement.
{"formula": "In3HfF7", "space_group": "Cm", "property": "lattice thermal conductivity", "of": {"temperature_K": 300}, "method": {"name": "harmonic phonons by finite displacements in r²SCAN+rVV10", "program": "Our DFT code for the forces and phonopy 4.13 for the interpolation, with our own scripts for the force constants and sums", "known_error": "In our tests of r²SCAN, 11 of 136 crystals with a measured structure had an imaginary mode, and in 7 crystals whose lowest mode was at 20i to 73i cm⁻¹, VASP's lay within 9 cm⁻¹ of it."}, "notes": ["The values leave out spin–orbit coupling.", "The remaining notes are on the crystal's structure and ground state.", "The gap of a halide in r²SCAN+rVV10 is typically 25 to 35% too narrow, by our tests."], "caution": "Some of these results are doubtful; see the notes after them.", "structure": {"cell": {"a": 8.211, "b": 8.027, "c": 6.977, "beta": 115.27}, "sites": [["In", "2a", 0, 0, 0], ["In", "4b", 0.0123, 0.2337, 0.542], ["Hf", "2a", 0.5327, 0, 0.0982], ["F", "2a", 0.0097, 0, 0.3316], ["F", "2a", 0.397, 0, 0.2818], ["F", "2a", 0.6874, 0, 0.9435], ["F", "4b", 0.1852, 0.3203, 0.301], ["F", "4b", 0.3748, 0.1794, 0.9224]], "relaxed_in": "r²SCAN+rVV10", "starting_structure": "a calculated one from the Alexandria database"}, "values": {"conductivity_W_per_m_K": null}, "ground_state": {"method": "r²SCAN+rVV10", "program": "our DFT code", "energy_above_hull_meV_per_atom": 85, "magnetic_order": "none"}, "notes_on_the_results": {"notes": ["No conductivity was calculated, since the Boltzmann equation needs every phonon to be real.", "There are imaginary modes at 5 of the 6 wavevectors that were calculated. The lowest calculated mode is 57i cm⁻¹ at Γ. It has 96% of its kinetic energy on F. F moves furthest. So the crystal would distort at 0 K, unless zero-point motion prevents it. Heat can make such a structure stable, which harmonic phonons can't show.", "The remaining notes are on the crystal's structure and ground state.", "The crystal's relaxation moved far from the starting structure."]}, "run_times": {"this_property": ["Our DFT code, r²SCAN+rVV10 single point (11 atoms, 128 k-points): 25 s on 4 vCPUs (AMD EPYC).", "Our DFT code, r²SCAN+rVV10 single point, 161 runs: from 8 s (11 atoms, 128 k-points) to 24 s (22 atoms, 64 k-points) on 16 vCPUs, summing to 45 min.", "Our DFT code, r²SCAN DFPT permittivity and Born charges with their ground state (11 atoms, 100 k-points, further k-points of its own for the field's response): 24 s on 16 vCPUs (AMD EPYC).", "phonopy, phonon spectrum and thermal properties from given force constants (11 atoms): 5 s on 4 vCPUs (AMD EPYC).", "phonopy, phonon density of states from given force constants (11 atoms): 3 s on 4 vCPUs (AMD EPYC).", "Together these used 12 vCPU-hours."]}}